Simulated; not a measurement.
{"formula": "La2AgZn7", "space_group": "P-4m2", "property": "optical response and colour of a metal", "method": {"name": "r²SCAN", "program": "dft", "known_error": "In our tests on 21 metals, its reflectance near 633 nm missed the measured one by 4 percentage points in the median, but by 19 to 28 in copper, TiN and AuAl₂, and in an earlier test by 38 in VN."}, "notes": ["The spectrum is that of independent particles, without local fields or spin–orbit coupling. The free electrons' damping isn't calculated, but taken as 0.1 eV. The transitions between bands are smeared by 0.1 eV, and their lifetimes, which would smooth peaks and dips, are left out.", "A reflectance is a flat surface's at normal incidence, and the colour is that of its mirror reflection in daylight. They and ε are means over polarisations. The film is free-standing and has that mean ε, and the sunlight is AM1.5G. The sphere is far smaller than the wavelength, and a value for a range is a mean over photon energy.", "r²SCAN misplaces the f levels of La, so the transitions from or to them are unreliable.", "The lowest plasmon is taken as the first energy at which ε₁ rises through zero with an ε₂ under 2, or under 5 if that zero is sharp. The strongest peak of energy loss can lie far higher. Over 8 eV ε₁ often grazes zero, so the plasmon can be many eV wide, and another zero could have counted. Its energy hasn't been tested against measurement."], "structure": {"cell": {"a": 4.417, "c": 10.118}, "sites": [["La", "2g", 0, 0.5, 0.2556], ["Ag", "1a", 0, 0, 0], ["Zn", "1b", 0.5, 0.5, 0], ["Zn", "1c", 0.5, 0.5, 0.5], ["Zn", "1d", 0, 0, 0.5], ["Zn", "2g", 0, 0.5, 0.6257], ["Zn", "2g", 0, 0.5, 0.8675]], "relaxed_in": "r²SCAN", "starting_structure": "a calculated one from the Alexandria database"}, "values": {"unscreened_plasma_energy_of_free_electrons_eV": 4.18, "least_unscreened_plasma_energy_over_polarisations_eV": 3.53, "polarisation_of_plasmon_and_onset": "across c", "lowest_plasmon_eV": 12.17, "interband_onset_eV": null, "reflectance_percent": {"450 nm": 61, "550 nm": 59, "633 nm": 65, "650 nm": 66}, "permittivity_at_633_nm": {"ε1": -8.7, "ε2": 15}, "interband_ε2": {"0.5 eV": 97, "0.75 eV": 52, "1 eV": 37, "1.25 eV": 27, "1.5 eV": 21, "2 eV": 14, "3 eV": 5.2, "5 eV": 7.3}, "plasmonic_quality_−ε1/ε2_at_633_nm": 0.6, "colour_CIELAB": {"L*": 82, "a*": 2, "b*": 0, "C*": 2}, "sunlight_absorbed_by_an_opaque_piece_percent": 32, "daylight_through_a_10_nm_film_percent": 29, "width_of_hyperbolic_range_eV": 0.0, "absorption_of_a_small_sphere_in_water_um2_per_um3": {"400 to 700 nm": 26, "700 to 1350 nm": 4.4}, "mean_interband_ε2_from_800_to_2500_nm": 42}, "ground_state": {"method": "r²SCAN", "program": "dft", "energy_above_hull_meV_per_atom": 24, "magnetic_order": "none"}, "notes_on_the_results": {"notes": ["The free electrons' plasma energy is 4.18 eV (4.5 across c and 3.5 along c). The plasmon is given for light polarised across c, where the crystal conducts best. That polarisation's ε₁ first rises through zero at 3.22 eV, but with an ε₂ of 5.4 that is too damped to count as a plasmon. The lowest zero that is sharp, or has little loss, is the plasmon at 12.17 eV.", "Up to 8 eV, the mean ε₂ of the transitions between bands has a local peak of 9.3 at 4.1 eV. For light polarised across c, the ε₂ of the transitions between bands is already over 1 at 0.3 eV, the lowest energy that is looked at, so no onset is given. A clear window, in which it stays under 1 just above the plasmon, is looked for only where the plasmon lies under 5 eV.", "At 633 nm, depending on the polarisation, it reflects 62% across c and 69% along c, a contrast of 6 points by the unrounded values.", "Between 0.5 and 5 eV, a small sphere of it in water absorbs with its most prominent peak at 3.04 eV, where its cross-section for each volume is 63 μm² per μm³ and ε is −2.8 + 4.7i for the polarisation that absorbs most. The sphere's plasmon needs ε₁ near −3.5 and a small ε₂.", "From 3.23 eV to 4.05 eV, ε₁ is negative for one polarisation and positive for another. But to count as hyperbolic it has to be larger in size than ε₂ in both, and no such range is 0.05 eV wide. Within that stretch it comes nearest at 3.63 eV, where ε is 1.4 + 8.8i across c and −1.3 + 8.1i along c."]}, "run_times": {"this_property": ["r²SCAN single point with independent-particle optics (10 atoms, 294 k-points, 82 empty bands, k·p interpolation between the k-points): 23 min on 4 vCPUs (AMD EPYC)."]}}